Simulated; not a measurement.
{"material": "amorphous SiO₂/largely crystalline HfO₂ with an oxide layer of 75% In and 25% Lu", "family": "dipole layers between amorphous silica and largely crystalline hafnia", "design": {"dopant": "In", "codopant": "Lu", "share": 25}, "added_cations_1e14_per_cm2": {"In": 5.44, "Lu": 1.81}, "method": "Learned potentials made this structure. NEP89 quenched the two films, and PET-MAD relaxed them, and then, with every mass set to 25 u, melted the middle of the stack at 5000 K, held it at 3200 K for 4.5 ps, cooled it to 1400 K in 9 ps and then to 100 K, and relaxed it. r²SCAN at 500 eV (PAW, Γ point, dipole correction) then relaxed it for up to 12 steps, towards 0.12 eV/Å. Atoms tagged 0 stayed where the potentials put them, and those tagged 2 moved as one body. The undoped stacks' and crystalline oxides' values were calculated beforehand in the DFT code, with the same PAW files. A threshold shift is the vacuum step of a blank, which is the same stack with a layer of HfO₂, less this stack's.", "check_against_measurements": "This method missed its check: for six elements, differences between mean shifts were 0.32 V off, where 0.25 was allowed and predicting no change gives 0.44. That supports a large change's direction, and not its size. The other quantities are unchecked. No measured shift was compared for In. No measured shift was compared for Lu.", "limits": "There is no silicon channel, gate metal or fixed charge, and the layer was put at the interface by hand. The potentials have no explicit long-range electrostatics. PET-MAD's energies favour large dipoles more than r²SCAN's do, so it probably exaggerates differences between layers. The slab's free faces can set its gap. The melt's height is fixed by an assumed volume for each oxide, which the added thickness mostly repeats.", "note": "This is one small glass. Its step scatters from glass to glass by 0.6 to 1.2 V, depending on the layer, so only the mean of many is a prediction. A state's shares are as the DFT code divides it among the atoms, and another division would give other shares.", "zero_of_the_shifts": "The blank only adds HfO₂ to HfO₂, which should shift nothing, yet its vacuum step lies 0.26 ± 0.05 V from that of the stack with no layer, for an unknown cause. So the zero of these shifts is unsure by about that much, and those from the blank were mostly more negative than the measured ones. This layer's mean shift is negative from the blank and positive from the stack with no layer, so the calculation doesn't show which way it moves a threshold.", "threshold_shift_of_all_cells_V": {"mean": -0.205, "standard_error": 0.072, "cells": 127, "mean_from_the_stack_with_no_layer": 0.057}, "r2SCAN": {"vacuum_step_hafnia_less_silica_eV": -2.397, "slab_gap_eV": 3.312, "highest_filled_state_shares": {"O": 0.95, "Si": 0.01, "Hf": 0.02, "In": 0.01, "Lu": 0.0}, "lowest_empty_state_shares": {"O": 0.49, "Si": 0.01, "Hf": 0.38, "In": 0.12, "Lu": 0.01}, "threshold_shift_V": 1.663, "largest_force_left_eV_per_angstrom": 0.076, "dopants": {"In": {"effective_coordination_number": 4.4, "oxygen_bond_angstrom": 2.096, "share_of_its_oxygens_on_Si": 0.35, "share_of_its_oxygens_on_Hf": 0.62}, "Lu": {"effective_coordination_number": 5.42, "oxygen_bond_angstrom": 2.206, "share_of_its_oxygens_on_Si": 0.1, "share_of_its_oxygens_on_Hf": 0.7}}, "Si_O_Si_bridges": 41, "oxygens_on_one_Si": 14, "O_O_bonds": 0}, "structure_from_the_learned_potentials": {"cell_angstrom": [10.5, 10.5, 29.0], "elements": "O O Si O O O O O O O Si O O O Si Si O O Si Si O O Si Si O O Si O Si Si O Si Si Si Si Si O Si Si O Si O Si O O O O O Si O O O O O O Si O O O O O O O Si O O Si O O O O O O Hf Hf Hf O O O Hf O O O O O Hf O O O Hf Hf Hf O O O Hf O O O O O Hf O O O O O O O Hf O O O O Hf O Hf O O Hf Hf O O O Hf O O O O O Hf O Hf Hf Hf Hf O Hf O O O Hf O Hf O O In In O In O O O Lu O O In O Lu O In In O O", "tags": "10100010110100101111011010000011100011111111101011110000100000100001011122112221211122111112122221211212212122121111121221112222222111121112222111111111111111111111", "positions_angstrom": [[7.037, 0.696, 19.477], [10.096, 2.97, 6.056], [1.963, 0.292, 11.217], [10.276, 7.886, 8.179], [8.275, 9.634, 7.536], [0.673, 5.413, 7.297], [8.4, 5.1, 10.284], [6.567, 9.819, 5.391], [1.237, 6.214, 9.733], [9.926, 5.585, 18.176], [7.968, 6.648, 6.405], [4.979, 6.196, 15.506], [10.433, 0.871, 7.6], [6.603, 4.826, 8.397], [3.917, 10.206, 14.947], [10.237, 1.318, 6.046], [0.325, 3.568, 16.739], [7.615, 3.255, 13.126], [7.21, 2.722, 11.682], [1.567, 4.91, 10.661], [8.426, 7.992, 5.549], [3.04, 1.494, 10.847], [4.687, 4.585, 15.348], [3.906, 7.888, 7.955], [4.013, 7.248, 11.981], [9.047, 0.356, 5.421], [1.273, 0.52, 8.431], [5.052, 3.951, 6.575], [8.095, 9.594, 5.923], [8.754, 8.41, 8.487], [6.239, 3.748, 10.856], [4.071, 8.573, 11.11], [3.038, 2.541, 9.594], [2.573, 0.771, 5.891], [4.541, 2.48, 7.026], [5.128, 10.182, 6.056], [0.932, 0.681, 12.341], [2.276, 4.66, 13.674], [6.872, 9.601, 15.393], [7.555, 8.184, 15.796], [6.775, 5.035, 9.988], [5.559, 9.328, 11.582], [5.859, 0.061, 12.697], [2.821, 4.079, 10.041], [1.898, 5.224, 12.207], [2.347, 10.496, 7.327], [6.447, 1.277, 11.844], [4.578, 6.407, 7.806], [9.344, 3.781, 10.045], [0.26, 3.96, 10.767], [6.096, 6.39, 10.457], [8.537, 2.528, 10.713], [7.896, 7.128, 7.974], [5.435, 1.147, 6.738], [3.135, 2.264, 6.23], [9.962, 4.317, 7.018], [8.532, 8.751, 10.037], [4.354, 2.448, 8.632], [2.32, 7.533, 7.716], [6.473, 6.124, 6.048], [8.878, 5.3, 6.295], [1.109, 0.936, 5.211], [4.108, 8.43, 9.493], [0.96, 6.769, 8.191], [9.624, 3.639, 8.465], [4.681, 8.892, 6.941], [5.628, 5.337, 7.198], [1.749, 2.062, 8.755], [3.78, 10.468, 5.132], [1.609, 5.734, 14.708], [8.026, 2.769, 17.077], [1.198, 10.261, 9.83], [5.768, 5.694, 21.858], [7.023, 2.192, 23.439], [8.098, 3.413, 15.084], [5.734, 2.206, 19.793], [8.491, 5.696, 22.044], [5.769, 2.193, 21.857], [5.731, 0.443, 23.814], [3.38, 7.395, 18.482], [5.729, 7.449, 23.813], [1.491, 0.382, 19.887], [2.062, 7.389, 19.986], [4.452, 5.676, 18.265], [0.476, 3.945, 23.805], [9.607, 7.444, 22.332], [3.491, 3.959, 16.269], [7.128, 7.093, 13.112], [3.227, 0.853, 15.886], [1.358, 2.185, 15.766], [8.373, 0.469, 18.011], [7.025, 9.191, 23.439], [4.376, 9.218, 18.265], [3.243, 2.195, 22.053], [5.771, 9.189, 21.855], [9.606, 3.944, 22.331], [0.477, 0.444, 23.806], [7.144, 3.628, 19.81], [8.493, 9.193, 22.045], [4.529, 3.904, 20.21], [7.67, 0.258, 16.169], [4.355, 7.447, 22.343], [9.928, 7.44, 20.092], [8.172, 7.442, 23.862], [2.918, 3.944, 23.865], [4.844, 7.502, 20.126], [5.73, 3.947, 23.814], [1.905, 8.853, 17.807], [8.17, 3.944, 23.857], [1.768, 9.193, 23.439], [9.942, 4.022, 20.209], [0.476, 7.444, 23.806], [5.279, 9.633, 15.672], [9.586, 1.852, 18.912], [8.616, 3.977, 18.532], [7.496, 5.79, 18.444], [0.832, 2.281, 19.682], [0.519, 5.688, 21.849], [10.228, 7.406, 16.288], [1.769, 5.692, 23.438], [7.024, 5.694, 23.438], [1.929, 4.024, 19.731], [4.551, 0.473, 20.252], [6.072, 3.791, 15.316], [9.606, 0.445, 22.333], [3.241, 9.197, 22.053], [2.917, 0.445, 23.868], [3.241, 5.696, 22.052], [0.516, 2.192, 21.851], [8.172, 0.443, 23.86], [4.357, 0.445, 22.344], [9.77, 9.565, 18.377], [0.733, 5.722, 19.714], [0.792, 9.039, 19.573], [5.77, 9.357, 19.705], [4.357, 3.947, 22.342], [0.554, 0.366, 15.741], [0.508, 5.482, 16.336], [9.682, 2.212, 14.64], [0.518, 9.19, 21.851], [8.489, 2.194, 22.045], [1.77, 2.194, 23.437], [2.915, 7.444, 23.866], [3.402, 3.928, 18.293], [1.994, 2.125, 17.931], [3.949, 4.686, 13.793], [3.27, 0.462, 18.026], [5.956, 5.554, 19.737], [4.508, 0.345, 13.538], [7.23, 7.846, 11.218], [1.943, 5.895, 17.846], [9.06, 5.183, 15.277], [7.26, 8.934, 18.53], [8.81, 7.216, 14.453], [2.893, 9.528, 11.598], [1.822, 3.169, 14.098], [1.077, 8.881, 15.67], [6.999, 9.981, 13.744], [8.674, 7.509, 17.939], [2.911, 8.969, 14.752], [10.034, 0.406, 13.783], [5.088, 6.662, 13.537], [4.585, 2.24, 18.188], [10.037, 8.874, 13.993]]}, "structure_after_r2SCAN": {"cell_angstrom": [10.5, 10.5, 29.0], "elements": "O O Si O O O O O O O Si O O O Si Si O O Si Si O O Si Si O O Si O Si Si O Si Si Si Si Si O Si Si O Si O Si O O O O O Si O O O O O O Si O O O O O O O Si O O Si O O O O O O Hf Hf Hf O O O Hf O O O O O Hf O O O Hf Hf Hf O O O Hf O O O O O Hf O O O O O O O Hf O O O O Hf O Hf O O Hf Hf O O O Hf O O O O O Hf O Hf Hf Hf Hf O Hf O O O Hf O Hf O O In In O In O O O Lu O O In O Lu O In In O O", "tags": "10100010110100101111011010000011100011111111101011110000100000100001011122112221211122111112122221211212212122121111121221112222222111121112222111111111111111111111", "positions_angstrom": [[7.226, 0.933, 19.293], [10.096, 2.97, 6.056], [1.991, 0.351, 11.2], [10.276, 7.886, 8.179], [8.275, 9.634, 7.536], [0.673, 5.413, 7.297], [8.41, 5.114, 10.281], [6.567, 9.819, 5.391], [1.223, 6.249, 9.732], [10.108, 5.815, 18.032], [7.968, 6.648, 6.405], [5.096, 6.345, 15.371], [10.433, 0.871, 7.6], [6.603, 4.826, 8.397], [4.106, 10.351, 14.905], [10.237, 1.318, 6.046], [0.512, 3.759, 16.709], [7.677, 3.18, 13.099], [7.27, 2.698, 11.633], [1.604, 4.942, 10.617], [8.426, 7.992, 5.549], [3.069, 1.545, 10.832], [4.844, 4.732, 15.246], [3.906, 7.888, 7.955], [3.994, 7.303, 11.956], [9.047, 0.356, 5.421], [1.273, 0.52, 8.431], [5.052, 3.951, 6.575], [8.095, 9.594, 5.923], [8.754, 8.41, 8.487], [6.277, 3.726, 10.849], [4.065, 8.623, 11.084], [3.033, 2.56, 9.564], [2.573, 0.771, 5.891], [4.541, 2.48, 7.026], [5.128, 10.182, 6.056], [0.966, 0.803, 12.301], [2.46, 4.768, 13.58], [7.062, 9.74, 15.274], [7.725, 8.318, 15.693], [6.783, 5.02, 9.987], [5.587, 9.327, 11.528], [5.946, 0.068, 12.595], [2.823, 4.115, 9.946], [2.036, 5.284, 12.122], [2.347, 10.496, 7.327], [6.54, 1.246, 11.71], [4.578, 6.407, 7.806], [9.382, 3.81, 10.041], [0.285, 4.017, 10.783], [6.077, 6.348, 10.506], [8.605, 2.539, 10.691], [7.896, 7.128, 7.974], [5.435, 1.147, 6.738], [3.135, 2.264, 6.23], [9.962, 4.317, 7.018], [8.566, 8.791, 10.028], [4.354, 2.448, 8.632], [2.32, 7.533, 7.716], [6.473, 6.124, 6.048], [8.878, 5.3, 6.295], [1.109, 0.936, 5.211], [4.109, 8.464, 9.476], [0.96, 6.769, 8.191], [9.624, 3.639, 8.465], [4.681, 8.892, 6.941], [5.628, 5.337, 7.198], [1.737, 2.068, 8.748], [3.78, 10.468, 5.132], [1.833, 5.877, 14.597], [8.215, 2.881, 16.989], [1.225, 10.272, 9.835], [5.975, 5.958, 21.693], [7.23, 2.456, 23.274], [8.25, 3.553, 14.994], [5.959, 2.461, 19.623], [8.698, 5.96, 21.88], [5.976, 2.457, 21.692], [5.938, 0.708, 23.649], [3.556, 7.631, 18.318], [5.936, 7.713, 23.649], [1.66, 0.626, 19.763], [2.259, 7.633, 19.837], [4.632, 5.911, 18.112], [0.683, 4.209, 23.641], [9.814, 7.709, 22.168], [3.629, 4.134, 16.156], [7.255, 7.136, 13.03], [3.403, 1.035, 15.784], [1.526, 2.353, 15.693], [8.571, 0.734, 17.822], [7.232, 9.455, 23.274], [4.558, 9.447, 18.133], [3.45, 2.459, 21.889], [5.978, 9.454, 21.691], [9.813, 4.209, 22.166], [0.684, 0.708, 23.642], [7.358, 3.886, 19.66], [8.7, 9.458, 21.881], [4.737, 4.155, 20.055], [7.956, 0.404, 15.939], [4.562, 7.711, 22.179], [10.118, 7.693, 19.938], [8.38, 7.707, 23.698], [3.125, 4.209, 23.701], [5.045, 7.748, 19.972], [5.937, 4.211, 23.65], [2.076, 9.079, 17.673], [8.377, 4.209, 23.693], [1.975, 9.458, 23.274], [10.13, 4.276, 20.056], [0.683, 7.708, 23.642], [5.496, 9.87, 15.642], [9.756, 2.074, 18.835], [8.834, 4.196, 18.386], [7.691, 6.01, 18.272], [1.02, 2.526, 19.534], [0.726, 5.953, 21.685], [10.411, 7.565, 16.138], [1.976, 5.956, 23.273], [7.232, 5.959, 23.274], [2.114, 4.274, 19.593], [4.745, 0.737, 20.085], [6.24, 3.964, 15.284], [9.813, 0.71, 22.168], [3.448, 9.461, 21.889], [3.124, 0.709, 23.704], [3.448, 5.96, 21.887], [0.723, 2.457, 21.687], [8.379, 0.707, 23.696], [4.564, 0.71, 22.18], [9.947, 9.813, 18.222], [0.926, 5.98, 19.55], [0.972, 9.29, 19.406], [5.97, 9.606, 19.54], [4.564, 4.211, 22.177], [0.719, 0.542, 15.673], [0.692, 5.653, 16.197], [9.881, 2.422, 14.603], [0.725, 9.454, 21.687], [8.696, 2.458, 21.88], [1.977, 2.458, 23.273], [3.122, 7.709, 23.702], [3.59, 4.169, 18.17], [2.202, 2.333, 17.823], [4.134, 4.752, 13.677], [3.487, 0.701, 17.921], [6.152, 5.816, 19.569], [4.64, 0.429, 13.461], [7.238, 7.85, 11.12], [2.119, 6.132, 17.699], [9.234, 5.319, 15.162], [7.436, 9.179, 18.353], [8.962, 7.355, 14.311], [2.928, 9.602, 11.609], [1.981, 3.295, 14.02], [1.246, 9.059, 15.544], [7.114, 9.99, 13.612], [8.846, 7.742, 17.754], [3.139, 9.078, 14.776], [10.1, 0.584, 13.77], [5.219, 6.722, 13.387], [4.798, 2.499, 18.033], [10.173, 9.048, 13.926]]}, "run_times": ["melt and quench of 2 cells with the learned potential PET-MAD, 64 runs (164 atoms): 2,206 to 5,253 s each on 4 vCPUs (AMD EPYC, Intel Xeon).", "r²SCAN relaxation, 128 runs (164 atoms): 121 to 874 s each on 16 vCPUs (AMD EPYC, Intel Xeon).", "HSE06 single point, 4 runs (164 atoms): 380 to 559 s each on 16 vCPUs (AMD EPYC)."]}